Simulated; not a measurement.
{"formula": "Co3Zn2Ga2", "space_group": "R-3m", "property": "a calculation that gave no result", "of": {"calculation": "magnetocrystalline anisotropy", "settings": {"functional": "r2SCAN", "self-consistent": false}}, "method": {"name": "magnetocrystalline anisotropy, for the crystal as relaxed in r²SCAN", "program": "dft"}, "notes": ["The remaining notes are on the crystal's structure and ground state.", "r²SCAN puts the magnetic metals Cr, Fe and Co too low in energy beside many of their compounds, so one that has been made can seem unstable, most of all where that element is among its competing phases.", "r²SCAN can give a metal moments that are too large, or that the real one lacks, and can choose the wrong order."], "caution": "The crystal's structure or ground state is in some doubt; see the notes after the results.", "structure": {"cell": {"a": 4.006, "c": 19.464}, "sites": [["Co", "3a", 0, 0, 0], ["Co", "6c", 0, 0, 0.2554], ["Zn", "6c", 0, 0, 0.13], ["Ga", "6c", 0, 0, 0.3817]], "relaxed_in": "r²SCAN", "starting_structure": "a calculated one from the Alexandria database"}, "ground_state": {"method": "r²SCAN", "program": "dft", "energy_above_hull_meV_per_atom": 132, "magnetic_order": "antiferromagnetic"}, "notes_on_the_results": {"notes": ["The anisotropy is not settled, since the spins' response to spin–orbit coupling comes out unstable. An unstable response may be the method's fault, or the calculated collinear order may be no minimum.", "The remaining notes are on the crystal's structure and ground state.", "In its magnetic order, a distortion shifts atoms by up to 0.01 Å, which is averaged out in the structure that is given."]}, "run_times": {"this_calculation": ["r²SCAN single point with force-theorem magnetic anisotropy, stopped by an error, 3 runs (14 atoms, 252 k-points, spin-polarised): 69 s to 3.2 min each on 16 vCPUs, summing to 5.6 min."]}}